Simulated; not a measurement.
{"formula": "Sr3Al2As4", "space_group": "C2/c", "property": "point defect", "of": {"defect": "Se on As's site", "site": ["As", "8f", 0.159, 0.0822, 0.5741]}, "method": {"name": "r²SCAN+rVV10 supercell at one k-point, searched from several starting structures in PBEsol, corrected for its size, and set against HSE06's band edges", "program": "VASP 6.6.1, with our DFT code for the band edges and the permittivity, and pydefect 0.10.1 for the correction", "known_error": "Twenty donors' levels were 0.15 eV from measured ones on average, but the seven deeper than 0.1 eV were 0.4 off and the worst 1.4; formation energies were 0.5 eV off for Schottky and Frenkel pairs, nearly all in halides, and a like calculation of neutral oxygen vacancies was 0.8 eV off."}, "notes": ["Only the nearest neighbours are listed, so longer bonds may be left out.", "The remaining notes are on the crystal's structure and ground state.", "The gap in r²SCAN+rVV10 is typically 20 to 30% too narrow, by our tests."], "caution": "Some of these results are doubtful; see the notes after them.", "structure": {"cell": {"a": 13.5, "b": 10.442, "c": 6.806, "beta": 90.48}, "sites": [["Sr", "4e", 0, 0.0982, 0.25], ["Sr", "8f", 0.1221, 0.3704, 0.5381], ["Al", "8f", 0.205, 0.1234, 0.9189], ["As", "8f", 0.116, 0.3245, 0.0245], ["As", "8f", 0.159, 0.0822, 0.5741]], "relaxed_in": "r²SCAN+rVV10", "starting_structure": "a calculated one from the Materials Project"}, "values": {"host_band_gap_eV": 1.78, "stable_charges": [1, 0], "transition_levels": [{"charges": "+1/0", "above_valence_band_eV": 1.74, "below_conduction_band_eV": 0.04, "kind": "shallow donor"}], "formation_energy_with_fermi_level_at_valence_band_top_eV": {"+1": 0.02, "0": 1.76}, "formation_energy_with_fermi_level_in_mid_gap_eV": 0.91, "growth_for_these_energies": {"favours_the_defect": "most", "chemical_potentials_from_elements_at_0_K_eV": {"Se": -2.88, "As": -1.22}, "in_equilibrium_with": ["elemental Al", "solid AlAs from the Materials Project", "solid SrSe from the Materials Project"]}}, "ground_state": {"method": "r²SCAN+rVV10", "program": "our DFT code", "energy_above_hull_meV_per_atom": 0, "magnetic_order": "none"}, "notes_on_the_results": {"notes": ["Charges from +1 to −1 were calculated, in a supercell of 54 atoms whose images lie 10.4 Å apart. There, at one mean-value k-point, away from Γ, VASP relaxed ten defect structures with PBEsol, and then, with r²SCAN+rVV10, the best at each charge that the defect held. A relaxation stops, often at its first step in the second functional, once it is predicted to gain under 4 meV more in the first or 8 meV in the second, and that gain is counted. One that runs out of steps may have up to 50 meV left. The size correction (after Kumagai and Oba) uses a static permittivity of 13.6 to 17.4 by axis. Of two sites it is on the one that is lowest at a charge of +1, by 0.20 eV in PBEsol. Its other charges were started only there, and on another site its levels may differ.", "Aligned by the mean electrostatic potential, HSE06's valence-band top lies 0.19 eV below r²SCAN+rVV10's, and its conduction-band bottom 0.12 eV above r²SCAN+rVV10's, whose gap is 1.46 eV with the supercell's settings. Unless it is said below, a deep level stays put while those edges move, so its depth changes by that edge's shift.", "The level (+1/0) is shallow: no deeper state of its electron was found by a search that began in PBEsol, and a hydrogen-like model with a calculated band mass of 0.66 free-electron masses binds it by roughly 0.04 eV.", "At a charge of +1, it has 2 Al at 2.55 Å and 4 Sr at 3.13 to 3.17 Å, where As had 2 Al at 2.47 Å and 4 Sr at 3.06 to 3.10 Å.", "At a charge of −1 the extra electrons spread widely from each of the search's usual starting structures that settled in PBEsol, whose conduction band lies too low. So three distorted starting structures were relaxed again at a k-point where that band lies 0.19 eV higher. None gave a settled structure with those electrons localised in the gap. A DX centre isn't ruled out."]}, "run_times": {"this_property": ["Our DFT code, r²SCAN single point (18 atoms, 24 k-points): 7 s on 4 vCPUs (AMD EPYC).", "Our DFT code, r²SCAN single point (18 atoms, 90 k-points): 14 s on 16 vCPUs (AMD EPYC).", "Our DFT code, r²SCAN single point with band energies (18 atoms, 24 k-points, bands at 64 k-points): 16 s on 16 vCPUs (AMD EPYC).", "Our DFT code, r²SCAN single point with band energies, 2 runs (18 atoms): 12 s (24 k-points, bands at 5 k-points) and 27 s (50 k-points, bands at 4 k-points) on 4 vCPUs (AMD EPYC).", "Our DFT code, HSE06 single point with band energies (18 atoms, 36 k-points, bands at 1 k-point): 2.2 min on 32 vCPUs (AMD EPYC).", "Our DFT code, r²SCAN DFPT Γ-point phonons, permittivity and Born charges with their ground state (18 atoms, 30 k-points, further k-points of its own for the field's response): 7.4 min on 16 vCPUs (Intel Xeon).", "pydefect, finite-size charge corrections, 9 runs: 1 to 3 s each on 4 vCPUs (AMD EPYC), summing to 18 s.", "Its runs, timed or not, include those on the perfect crystal, and any on an element, but not those behind its hull of competing phases."]}}